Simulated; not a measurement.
{"material": "amorphous Si₈₆Na₁₄ oxide", "family": "silicate glasses and oxynitrides", "design": {"base": "Si", "second": "Na", "second_percent": 14, "third": null, "third_percent": 0, "fourth": null, "fourth_percent": 0, "nitrogen": 0}, "nominal_atomic_percent": {"Na": 5.02, "O": 64.16, "Si": 30.82}, "method": "One cell of this glass, which learned potentials quenched from the melt and DFT then relaxed. One cell's values scatter about the glass's. Springs kept the hot anions from pairing. So fast a quench leaves more disorder than a real glass has, and the composition may really crystallise or unmix. VASP then calculated the cells in r²SCAN+rVV10 at one k-point, without spin. A cell counts as relaxed if no force is over 0.15 eV/Å. A learned potential proposes how the ions follow a strain or a field, and directions in which it slides are pinned. That can leave one cell's modulus a fifth too high. The moduli are Voigt's averages, an upper bound. Neighbours are counted within 1.32 times the cation's usual distance to its three nearest anions, and their means are over the cations. The mean bond length averages each kind of bond's median. The formation energy is from the elements' crystals and molecules, whose runs had their own cutoff and k-meshes, with no correction. The electrons' responses are plain r²SCAN's. The spectrum is of independent electrons on a finer mesh, with the empty bands raised by HSE06's shift. Tauc's line is fitted where α is 30,000 to 200,000 per cm, and no gap is given where it ends well below the cells' lowest transitions. The index is at 633 nm, from ε∞ in a finite field, with that spectrum's dispersion.", "check_against_measurements": {"summary": "Against measurements on dense films and bulk glasses of oxides and oxynitrides, this method's mean error, and its root-mean-square error in a change, were: density 1% low and 5% (45 cases); Young's modulus 18% low and 21% (29 cases); index 1% high and 3% (34 cases); dielectric constant κ 3% low and 37% (76 cases); Tauc gap 13% low and 23% (31 cases, and 1 with no value). Over amorphous materials of all sorts, they were 1% high and 2% for 50 bond lengths, and 1% high and 13% for 53 coordination numbers. No formation energy or thermal conductivity was compared.", "properties": {"density": {"bar": "met", "least_change_taken_as_resolved": "12%"}, "Young's modulus": {"bar": "missed, with an error in a change of 21% (23% among films), against a bar of 11% and 64% for predicting no change", "least_change_taken_as_resolved": "26%"}, "refractive index": {"bar": "missed, with an error in a change of 4.1% among films, against a bar of 3.5% and 19% for predicting no change", "least_change_taken_as_resolved": "7%"}, "dielectric constant κ": {"bar": "missed, with an error in a change of 37% (45% among films), against a bar of 15% and 90% for predicting no change", "least_change_taken_as_resolved": "45%"}, "Tauc gap": {"bar": "missed, with an error in a change of 23%, against a bar of 9% and 39% for predicting no change", "least_change_taken_as_resolved": "26%"}, "mean bond length": {"bar": "missed, with an error in a change of 2.7% among films, against a bar of 2% and 22% for predicting no change", "least_change_taken_as_resolved": "4%"}, "mean coordination number": {"bar": "missed, with an error in a change of 13% (15% among films), against a bar of 10% and 69% for predicting no change", "least_change_taken_as_resolved": "17%"}}}, "atoms_in_the_cell": {"Na": 6, "O": 65, "Si": 31}, "density_g_per_cm3": 2.35, "youngs_modulus_gpa": 59.209, "mean_coordination": 4.189, "mean_bond_length_angstrom": 1.774, "formation_energy_ev_per_atom": -2.916, "static_dielectric_constant": 4.562, "refractive_index": 1.487, "tauc_gap_ev": 6.942, "bulk_modulus_gpa": 29.812, "shear_modulus_gpa": 25.325, "electronic_dielectric_constant": 2.186, "hse06_gap_between_levels_at_gamma_ev": 5.363, "failures": [], "structure_from_the_learned_potential": {"cubic_cell_side_angstrom": 11.318, "positions_angstrom": {"Na": [[2.406, 7.317, 4.322], [2.813, 5.162, 6.738], [3.462, 10.336, 7.328], [11.087, 9.965, 9.683], [4.441, 0.984, 2.45], [3.026, 10.379, 4.109]], "O": [[10.205, 3.302, 9.12], [9.197, 0.89, 2.308], [5.343, 10.738, 3.849], [7.823, 1.406, 7.748], [1.549, 11.115, 10.902], [3.915, 0.955, 11.031], [5.402, 1.293, 6.497], [0.097, 11.231, 1.866], [1.079, 2.118, 9.736], [9.955, 1.672, 6.394], [4.973, 6.405, 1.948], [10.136, 1.558, 11.179], [7.577, 8.15, 7.012], [3.888, 5.122, 0.043], [10.961, 2.95, 1.855], [7.556, 6.402, 9.553], [3.261, 3.331, 9.652], [3.826, 2.601, 4.628], [2.506, 7.209, 1.558], [10.129, 10.217, 3.99], [6.323, 1.848, 0.328], [9.005, 10.494, 7.142], [10.785, 5.245, 3.169], [1.132, 9.894, 8.002], [8.467, 3.108, 1.18], [6.203, 4.338, 1.123], [0.872, 9.103, 0.874], [10.338, 4.335, 6.724], [3.995, 3.905, 2.415], [4.247, 8.501, 3.146], [7.395, 3.812, 10.185], [7.475, 4.6, 7.709], [2.714, 10.841, 2.01], [6.86, 8.854, 2.523], [9.229, 9.634, 1.613], [3.454, 2.892, 7.218], [1.234, 3.495, 7.723], [8.944, 7.064, 2.215], [11.044, 8.68, 6.024], [2.86, 5.806, 8.979], [7.652, 8.054, 0.223], [5.634, 3.888, 5.998], [1.623, 3.536, 3.383], [5.676, 1.262, 9.125], [7.221, 5.998, 5.496], [5.934, 10.646, 10.952], [2.805, 0.897, 8.609], [3.711, 10.051, 9.695], [11.105, 7.794, 3.538], [3.161, 5.268, 4.623], [5.784, 8.334, 9.671], [1.449, 7.334, 7.523], [0.158, 5.577, 8.887], [8.807, 8.043, 4.763], [10.237, 0.702, 8.826], [6.145, 8.345, 4.909], [1.372, 7.43, 10.32], [2.34, 9.073, 5.74], [4.403, 8.632, 0.506], [5.306, 5.027, 9.137], [8.206, 3.531, 5.449], [10.592, 3.024, 4.413], [6.458, 10.483, 7.698], [8.251, 9.054, 9.233], [11.306, 6.676, 1.098]], "Si": [[9.753, 3.156, 5.757], [1.43, 10.614, 1.168], [8.161, 8.407, 1.699], [2.346, 2.527, 8.551], [5.497, 0.874, 10.674], [10.817, 1.932, 9.764], [10.495, 6.678, 2.502], [9.29, 0.742, 7.512], [5.692, 9.24, 3.618], [1.227, 7.579, 0.61], [1.428, 6.587, 8.942], [11.138, 4.188, 8.13], [7.434, 7.599, 5.495], [6.923, 4.967, 9.161], [7.817, 9.556, 7.737], [3.842, 4.8, 9.791], [0.046, 3.728, 3.201], [4.947, 9.408, 10.543], [2.872, 0.137, 10.048], [7.118, 4.513, 6.139], [4.563, 2.655, 6.098], [9.712, 2.092, 1.327], [9.988, 10.791, 2.471], [7.333, 7.926, 9.994], [6.331, 0.8, 7.728], [1.178, 8.861, 6.823], [4.735, 4.912, 1.405], [3.144, 3.922, 3.831], [7.114, 3.275, 0.358], [10.28, 8.716, 4.632], [4.046, 7.708, 1.761]]}}, "structure_relaxed_by_dft": {"cubic_cell_side_angstrom": 11.313, "positions_angstrom": {"Na": [[2.417, 7.332, 4.313], [2.799, 5.16, 6.741], [3.45, 10.336, 7.33], [11.093, 9.973, 9.702], [4.459, 0.981, 2.438], [3.043, 10.41, 4.127]], "O": [[10.195, 3.299, 9.109], [9.189, 0.891, 2.313], [5.353, 10.748, 3.853], [7.819, 1.403, 7.729], [1.543, 11.117, 10.9], [3.91, 0.955, 11.023], [5.389, 1.284, 6.493], [0.093, 11.219, 1.868], [1.074, 2.109, 9.725], [9.964, 1.667, 6.392], [4.977, 6.419, 1.951], [10.128, 1.55, 11.173], [7.56, 8.138, 7.012], [3.894, 5.131, 0.04], [10.965, 2.941, 1.849], [7.56, 6.389, 9.551], [3.26, 3.328, 9.649], [3.822, 2.599, 4.62], [2.501, 7.199, 1.571], [10.125, 10.218, 4.005], [6.315, 1.853, 0.332], [8.997, 10.481, 7.122], [10.775, 5.236, 3.167], [1.131, 9.897, 8.01], [8.467, 3.109, 1.184], [6.21, 4.352, 1.111], [0.886, 9.102, 0.876], [10.328, 4.335, 6.711], [4.005, 3.92, 2.415], [4.233, 8.514, 3.15], [7.402, 3.794, 10.17], [7.484, 4.589, 7.694], [2.723, 10.848, 2.014], [6.841, 8.845, 2.519], [9.223, 9.621, 1.631], [3.449, 2.897, 7.21], [1.228, 3.494, 7.717], [8.926, 7.051, 2.226], [11.036, 8.664, 6.035], [2.862, 5.799, 8.971], [7.648, 8.047, 0.225], [5.636, 3.877, 5.99], [1.631, 3.545, 3.374], [5.678, 1.27, 9.12], [7.217, 5.987, 5.481], [5.932, 10.641, 10.941], [2.8, 0.896, 8.597], [3.704, 10.045, 9.686], [11.092, 7.791, 3.543], [3.171, 5.273, 4.628], [5.779, 8.32, 9.666], [1.458, 7.338, 7.522], [0.156, 5.581, 8.875], [8.792, 8.052, 4.764], [10.22, 0.694, 8.824], [6.128, 8.33, 4.906], [1.379, 7.419, 10.323], [2.333, 9.084, 5.736], [4.388, 8.63, 0.502], [5.312, 5.012, 9.125], [8.205, 3.515, 5.429], [10.604, 3.01, 4.408], [6.452, 10.475, 7.703], [8.248, 9.047, 9.23], [11.29, 6.682, 1.102]], "Si": [[9.753, 3.146, 5.745], [1.434, 10.618, 1.173], [8.147, 8.398, 1.705], [2.342, 2.527, 8.543], [5.494, 0.878, 10.67], [10.803, 1.928, 9.756], [10.48, 6.672, 2.509], [9.286, 0.733, 7.5], [5.684, 9.24, 3.623], [1.226, 7.574, 0.617], [1.433, 6.586, 8.938], [11.124, 4.191, 8.118], [7.422, 7.589, 5.493], [6.933, 4.953, 9.148], [7.812, 9.545, 7.732], [3.85, 4.796, 9.783], [0.053, 3.721, 3.195], [4.942, 9.4, 10.532], [2.864, 0.137, 10.038], [7.121, 4.502, 6.125], [4.559, 2.652, 6.091], [9.709, 2.088, 1.327], [9.979, 10.787, 2.483], [7.332, 7.914, 9.99], [6.325, 0.799, 7.722], [1.176, 8.862, 6.826], [4.744, 4.925, 1.403], [3.15, 3.926, 3.826], [7.118, 3.278, 0.356], [10.27, 8.714, 4.642], [4.039, 7.716, 1.766]]}}, "run_times": ["melt and quench on the learned potential PET-MAD-S 1.6, 3 runs (102 atoms): 3,943 to 4,663 s each on 4 vCPUs (AMD EPYC).", "r²SCAN+rVV10 relaxation in VASP, 6 runs (99 to 102 atoms): 394 to 1,297 s each on 16 vCPUs (AMD EPYC, Intel Xeon).", "r²SCAN response to a field in VASP, 4 runs (99 to 102 atoms): 701 to 1,603 s each on 16 vCPUs (AMD EPYC, Intel Xeon).", "r²SCAN+rVV10 force constants in VASP, 4 runs (99 to 102 atoms): 998 to 1,343 s each on 16 vCPUs (AMD EPYC, Intel Xeon).", "r²SCAN+rVV10 elastic constants in VASP, 6 runs (99 to 102 atoms): 1,619 to 3,071 s each on 16 vCPUs (AMD EPYC, Intel Xeon).", "HSE06 levels in VASP, 4 runs (99 to 102 atoms): 115 to 213 s each on 16 vCPUs (AMD EPYC).", "r²SCAN optical spectrum in VASP, 4 runs (99 to 102 atoms): 531 to 613 s each on 16 vCPUs (AMD EPYC, Intel Xeon).", "melt and quench on the learned potential PET-MAD-S 1.6 (with VASP's single points, to correct its pressure), 3 runs (99 atoms): 6,906 to 7,192 s each on 4 vCPUs (AMD EPYC).", "r²SCAN response to a field in VASP (again, by damped steps, as the Born charges had missed their sum rule) (99 atoms): 1,952 s on 16 vCPUs (Intel Xeon)."]}